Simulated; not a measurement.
{"series": "Loss of a proton from Ru(III) with n × glycinate, at a net charge of +3 − n", "what_changes": "the number of ligands, n", "about": "These values are gathered from the members' own records, and the series may have further members that aren't given here. A pair of members is compared in the methods that have both. The methods disagree on it if two put it in opposite orders, each by more than any stated margin, and it's otherwise too close to tell if one is within that margin. Signs are counted likewise. A percentage is null where the mean size is within the margin. Agreement between methods doesn't show that they're right.", "quantities": [{"quantity": "pKa, with 12 outer waters", "methods_and_checks": ["Single points in def2-TZVPD and SMD water, with any CCSD(T) in a local approximation (DLPNO) and near its basis limit, on B3LYP-D4's structures and vibrations of the lowest forms that a learned potential proposed, at 25 °C. Any CCSD(T) has ωB97M-V's outer waters. All methods share their arrangements, which scatter by about 6 kJ/mol a solute, so small differences between members may be chance. Against 183 pKa values of complexes and oxoacids that were measured, or follow from measured constants, ωB97M-V's values with 12 outer waters were 1.6 powers of ten off on average (26% of their mean size), with a mean error of −0.3. The other methods' average misses were: PBE0-D3(BJ) 2.2, r²SCAN-D4 2.6, CCSD(T) 2.1 (on 81). Between like-charged cases that differ only in the ion or the ligand, the 1548 changes were off by 55% of their measured mean size, and 90% of the 1221 of a power of ten or more had the right sign. Within one oxidation state, the 563 changes were off by 80% of their measured mean size, and 85% of the 362 of a power of ten or more had the right sign. The check of ωB97M-V, whose marks were 2 powers of ten, 50% and 85%, was missed. "], "members": [{"member": "n = 1", "note": "[Ru(C₂H₄NO₂)(H₂O)₄]²⁺ ⇌ [Ru(C₂H₄NO₂)(OH)(H₂O)₃]⁺ + H⁺.", "ωB97M-V": 0.3, "PBE0-D3(BJ)": -2.1, "r²SCAN-D4": -3.0}, {"member": "n = 2", "note": "[Ru(C₂H₄NO₂)₂(H₂O)₂]⁺ ⇌ [Ru(C₂H₄NO₂)₂(OH)(H₂O)] + H⁺.", "ωB97M-V": 4.7, "PBE0-D3(BJ)": 4.5, "r²SCAN-D4": 3.1}], "agreement": {"margin": 0.5, "all methods": {"on_each_member's_sign": {"agree": 1, "disagree": 0, "too_close_to_tell": 1}, "on_each_pair's_order": {"agree": 1, "disagree": 0}}, "PBE0-D3(BJ) against ωB97M-V": {"on_each_member's_sign": {"agree": 1, "disagree": 0, "too_close_to_tell": 1}, "on_each_pair's_order": {"agree": 1, "disagree": 0}, "mean_difference": -1.3, "mean_absolute_difference_as_percent_of_the_mean_size": 52.0, "mean_absolute_difference_in_changes_between_members_as_percent_of_their_mean_size": 50.0}, "r²SCAN-D4 against ωB97M-V": {"on_each_member's_sign": {"agree": 1, "disagree": 0, "too_close_to_tell": 1}, "on_each_pair's_order": {"agree": 1, "disagree": 0}, "mean_difference": -2.45, "mean_absolute_difference_as_percent_of_the_mean_size": 98.0, "mean_absolute_difference_in_changes_between_members_as_percent_of_their_mean_size": 38.6}}}, {"quantity": "pKa, with no outer waters", "methods_and_checks": ["Single points in def2-TZVPD and SMD water, with any CCSD(T) in a local approximation (DLPNO) and near its basis limit, on B3LYP-D4's structures and vibrations of the lowest forms that a learned potential proposed, at 25 °C. Each species' form was chosen by ωB97M-V, allowing for outer waters, and so needn't be its lowest without them, or in another method. Against 184 pKa values of complexes and oxoacids that were measured, or follow from measured constants, ωB97M-V's values with no outer waters were 3.7 powers of ten off on average (61% of their mean size), with a mean error of −1.6. The other methods' average misses were: PBE0-D3(BJ) 3.7, r²SCAN-D4 3.6, LC-ωPBE-D3(BJ) 3.8, CCSD(T) 4.3 (on 98). Between like-charged cases that differ only in the ion or the ligand, the 1583 changes were off by 91% of their measured mean size, and 87% of the 1256 of a power of ten or more had the right sign. Within one oxidation state, the 564 changes were off by 118% of their measured mean size, and 85% of the 363 of a power of ten or more had the right sign. The check of ωB97M-V, whose marks were 2 powers of ten, 50% and 85%, was missed. "], "members": [{"member": "n = 1", "note": "[Ru(C₂H₄NO₂)(H₂O)₄]²⁺ ⇌ [Ru(C₂H₄NO₂)(OH)(H₂O)₃]⁺ + H⁺.", "ωB97M-V": -3.4, "PBE0-D3(BJ)": -1.0, "r²SCAN-D4": -2.8, "LC-ωPBE-D3(BJ)": -0.2}, {"member": "n = 2", "note": "[Ru(C₂H₄NO₂)₂(H₂O)₂]⁺ ⇌ [Ru(C₂H₄NO₂)₂(OH)(H₂O)] + H⁺.", "ωB97M-V": 1.8, "PBE0-D3(BJ)": 4.5, "r²SCAN-D4": 2.9, "LC-ωPBE-D3(BJ)": 4.9}], "agreement": {"margin": 0.5, "all methods": {"on_each_member's_sign": {"agree": 1, "disagree": 0, "too_close_to_tell": 1}, "on_each_pair's_order": {"agree": 1, "disagree": 0}}, "PBE0-D3(BJ) against ωB97M-V": {"on_each_member's_sign": {"agree": 2, "disagree": 0}, "on_each_pair's_order": {"agree": 1, "disagree": 0}, "mean_difference": 2.55, "mean_absolute_difference_as_percent_of_the_mean_size": 98.1, "mean_absolute_difference_in_changes_between_members_as_percent_of_their_mean_size": 5.8}, "r²SCAN-D4 against ωB97M-V": {"on_each_member's_sign": {"agree": 2, "disagree": 0}, "on_each_pair's_order": {"agree": 1, "disagree": 0}, "mean_difference": 0.85, "mean_absolute_difference_as_percent_of_the_mean_size": 32.7, "mean_absolute_difference_in_changes_between_members_as_percent_of_their_mean_size": 9.6}, "LC-ωPBE-D3(BJ) against ωB97M-V": {"on_each_member's_sign": {"agree": 1, "disagree": 0, "too_close_to_tell": 1}, "on_each_pair's_order": {"agree": 1, "disagree": 0}, "mean_difference": 3.15, "mean_absolute_difference_as_percent_of_the_mean_size": 121.2, "mean_absolute_difference_in_changes_between_members_as_percent_of_their_mean_size": 1.9}}}]}